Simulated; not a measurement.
{"formula": "Sr3LaZn4", "space_group": "P4/mmm", "property": "relaxed structure and formation energy", "method": {"name": "r²SCAN", "program": "dft", "known_error": "On alloys and other crystals with few anions or none in our tests, it missed measured formation enthalpies by 0.05 eV per atom and volumes by 1.5% on average. Its competing phases and elements may have used any of our builds. Put on one zero, their energies agreed within 0.13 meV per atom in nine of ten, but about one magnetic run in fifty ended in another state."}, "notes": ["A learned potential took the relaxation's first steps, and DFT finished it. No distortion of lower symmetry was looked for, except any that an order of spins or orbitals brings, so the crystal may be unstable against one.", "The hull is built from a list of measured and predicted phases of these elements, in the same method. Most of those were relaxed by a learned potential and then loosely by DFT, which in a few left the potential's cell as it was.", "The states at the Fermi level are averaged over about 0.1 eV.", "A label such as Sr1 counts that element's sites, in the structure's order.", "The formation energy is relative to fcc Sr (ferromagnetic in r²SCAN, unlike the real metal; the moments lower that metal by about 8 meV per Sr atom), double hcp La and hcp Zn.", "Our list of phases has no other structure of this formula, so none was compared."], "caution": "Some of these results are doubtful; see the notes after them.", "structure": {"cell": {"a": 3.848, "c": 15.394}, "sites": [["Sr", "1a", 0, 0, 0], ["Sr", "2g", 0, 0, 0.2534], ["La", "1b", 0, 0, 0.5], ["Zn", "2h", 0.5, 0.5, 0.1249], ["Zn", "2h", 0.5, 0.5, 0.3868]], "relaxed_in": "r²SCAN", "before_relaxation": {"source": "a calculated one from the Alexandria database", "space_group": "P4/mmm", "cell": {"a": 3.863, "c": 15.55}, "sites": [["Sr", "1a", 0, 0, 0], ["Sr", "2g", 0, 0, 0.2547], ["La", "1b", 0, 0, 0.5], ["Zn", "2h", 0.5, 0.5, 0.1268], ["Zn", "2h", 0.5, 0.5, 0.3879]]}}, "values": {"formation_energy_eV_per_atom": -0.208, "energy_above_hull_meV_per_atom": 42, "cohesive_energy_eV_per_atom": 2.11, "band_gap_eV": 0.0, "states_at_fermi_level_per_eV_per_atom": 0.62, "unenhanced_sommerfeld_coefficient_mJ_per_K2_per_mol_of_atoms": 1.46, "density_g_per_cm3": 4.83, "volume_Å3_per_atom": 28.49, "magnetic_order": "ferromagnetic", "kind_of_order_is_decided_in_this_method": false, "net_moment_μB_per_formula_unit": 0.31, "dimensions_of_bonding": 3, "is_polar": false, "nearest_neighbours_Å": {"La–Zn": 3.23, "Sr–Zn": 3.33}, "neighbours": {"Sr1": "8 Zn at 3.33 Å and 6 Sr (4 at 3.85 and 2 at 3.90 Å)", "Sr2": "8 Zn (4 at 3.36 and 4 at 3.41 Å), 1 La at 3.80 Å and 5 Sr (4 at 3.85 and 1 at 3.90 Å)", "La": "8 Zn at 3.23 Å, 2 Sr at 3.80 Å and 4 La at 3.85 Å", "Zn1": "8 Sr (4 at 3.33 and 4 at 3.36 Å)", "Zn2": "4 La at 3.23 Å and 4 Sr at 3.41 Å"}, "shortest_distances_of_other_pairs_Å": {"Zn–Zn": 3.49}, "lowest_mixture_of_other_formulas": [{"formula": "SrZn", "space_group": "Pnma", "share_of_atoms": 0.5, "formation_energy_eV_per_atom": -0.201, "structure_is_from": "the Materials Project"}, {"formula": "LaZn2", "space_group": "Imma", "share_of_atoms": 0.375, "formation_energy_eV_per_atom": -0.4, "structure_is_from": "the Materials Project"}, {"formula": "Sr", "share_of_atoms": 0.125}], "energy_above_that_mixture_meV_per_atom": 42}, "notes_on_the_results": {"notes": ["The relaxed crystal is itself among the listed phases, one from Alexandria.", "The magnetic order is undecided, since a rougher run with opposed spins, which are slight within the atomic spheres, ended near or below parallel spins and wasn't followed up. DFT often gives a metal weak moments that the real one lacks, so this one's may not be real."]}, "run_times": {"relaxation_and_ground_state": ["The learned potential PET-MAD, first guess at the structure, which DFT may not use (8 atoms): 12 s on 4 vCPUs (AMD EPYC).", "r²SCAN single point, 8 runs (8 atoms): from 12 s (196 k-points, light settings) to 43 s (392 k-points, spin-polarised) on 4 vCPUs (AMD EPYC), summing to 2.8 min.", "r²SCAN single point, 3 runs (16 atoms, spin-polarised, light settings): from 5 s (100 k-points) to 12 s (128 k-points) on 16 vCPUs (AMD EPYC), summing to 28 s.", "r²SCAN relaxation (8 atoms, 196 k-points, spin-polarised, 4 steps): 16 s on 16 vCPUs (AMD EPYC).", "r²SCAN single point with band energies (8 atoms, 392 k-points, bands at 111 k-points, spin-polarised): 12 s on 16 vCPUs (AMD EPYC).", "Together these used 27 vCPU-minutes."]}}